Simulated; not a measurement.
{"formula": "Rb2U2O7", "space_group": "P2_1/c", "property": "Seebeck coefficient against doping and temperature", "of": {"carriers": "electrons"}, "method": {"name": "Boltzmann equation at a constant relaxation time, on r²SCAN's bands with spin–orbit coupling", "program": "The DFT code and BoltzTraP2 26.3.1", "known_error": "In our only tests with gaps over 1 eV in r²SCAN, on three oxides and TiCoSb, whose gaps reach 2.2 eV, it fell short of all 14 measured coefficients, typically by a third. Our checks add no k-points between the lines that a note describes, so a value can occasionally be off by several times what they show, above all where many bands cross near an edge, as in a supercell."}, "notes": ["Each mass is that of one parabolic band with as many electrons and the same conductivity or Seebeck coefficient.", "While one sign of carrier conducts, the coefficient depends on how the relaxation time changes with energy, and not on its length. The second set of values has scattering in proportion to the density of states, which in doped crystals missed measurements by more, nearly always falling short, and sometimes had the wrong sign.", "The highest power factor is sought among the dopings of 10¹⁷ to 10²¹ per cm³ that give the coefficient the carriers' own sign, and leave the Fermi level within 0.5 eV of the gap.", "Doping only moves the Fermi level in the static crystal's bands, which is crude at 10²¹ per cm³. Phonon drag and polarons are left out, and whether the crystal can be so doped or so heated isn't calculated.", "The remaining notes are on the crystal's structure and ground state.", "A real form can lie above another if it is made at high pressure or temperature. DFT can also misrank two forms, as r²SCAN puts rutile above anatase, and hcp Co above bcc.", "Where empty 5f levels set the gap, that in r²SCAN can be far narrower than a hybrid functional's, and we haven't tested it against measurement.", "With spin–orbit coupling a gap in r²SCAN is usually too narrow, so it needn't be nearer the real one than the gap without."], "caution": "Some of these results are doubtful; see the notes after them.", "structure": {"cell": {"a": 7.382, "b": 8.045, "c": 6.99, "beta": 108.72}, "sites": [["Rb", "4e", 0.4932, 0.1195, 0.2268], ["U", "4e", 0.0067, 0.6217, 0.7776], ["O", "2a", 0, 0, 0], ["O", "4e", 0.0153, 0.6387, 0.1092], ["O", "4e", 0.2587, 0.1371, 0.8087], ["O", "4e", 0.2729, 0.6193, 0.8665]], "relaxed_in": "r²SCAN", "starting_structure": "a measured one from the Crystallography Open Database"}, "values": {"net_doping_per_cm3": [1e+18, 1e+19, 1e+20, 1e+21], "seebeck_coefficient_microvolt_per_K": {"300 K": [-615, -416, -218, -37], "600 K": [-674, -476, -277, -88], "900 K": [-720, -523, -325, -133]}, "seebeck_coefficient_with_scattering_by_density_of_states_microvolt_per_K": {"300 K": [-608, -409, -210, -12], "600 K": [-655, -457, -258, -55], "900 K": [-695, -498, -299, -100]}, "seebeck_coefficient_by_axis_microvolt_per_K": {"best conducting": {"300 K": [-615, -417, -219, -44], "600 K": [-670, -472, -281, -95], "900 K": [-723, -526, -328, -136]}, "second": {"300 K": [-614, -416, -218, -29], "600 K": [-677, -479, -274, -81], "900 K": [-716, -519, -322, -130]}, "third": {"300 K": [null, null, null, -258], "600 K": [-873, -674, -474, -256], "900 K": [-595, -662, -465, -256]}}, "conductivity_over_relaxation_time_1e18_per_ohm_m_s": {"300 K": [0.016, 0.15, 1.5, 12], "600 K": [0.012, 0.12, 1.1, 8.1], "900 K": [0.0073, 0.072, 0.7, 5.3]}, "conductivity_over_relaxation_time_by_axis_1e18_per_ohm_m_s": {"best conducting": {"300 K": [0.024, 0.23, 2.3, 18], "600 K": [0.018, 0.18, 1.7, 12], "900 K": [0.011, 0.11, 1.1, 8.2]}, "second": {"300 K": [0.023, 0.23, 2.3, 18], "600 K": [0.018, 0.18, 1.7, 12], "900 K": [0.011, 0.11, 1.0, 7.6]}, "third": {"300 K": [null, null, null, 0.024], "600 K": [2.2e-05, 0.00022, 0.0024, 0.037], "900 K": [3.5e-05, 0.00031, 0.0031, 0.035]}}, "undoped_seebeck_coefficient_microvolt_per_K": {"900 K": -94}, "undoped_seebeck_coefficient_with_scattering_by_density_of_states_microvolt_per_K": {"900 K": -372}, "undoped_seebeck_coefficient_by_axis_microvolt_per_K": {"best conducting": {"900 K": -134}, "second": {"900 K": -328}, "third": {"900 K": 990}}, "undoped_conductivity_over_relaxation_time_1e18_per_ohm_m_s": {"900 K": 0.00042}, "undoped_conductivity_over_relaxation_time_by_axis_1e18_per_ohm_m_s": {"best conducting": {"900 K": 0.00059}, "second": {"900 K": 0.00053}, "third": {"900 K": 0.00014}}, "undoped_carriers_of_each_sign_per_cm3": {"900 K": 3.2e+16}, "fermi_level_above_the_conduction_band_bottom_eV": {"300 K": [-0.13, -0.07, -0.01, 0.13], "600 K": [-0.31, -0.19, -0.07, 0.08], "900 K": [-0.53, -0.35, -0.17, 0.03]}, "conductivity_mass_in_electron_masses": {"300 K": [1.8, 1.8, 1.8, 2.4], "600 K": [2.4, 2.4, 2.5, 3.5], "900 K": [3.9, 3.9, 4.0, 5.3]}, "seebeck_mass_in_electron_masses": {"300 K": [2.6, 2.5, 2.4, 1.2], "600 K": [2.0, 2.0, 2.0, 1.6], "900 K": [1.9, 1.9, 1.9, 1.7]}, "highest_power_factor_over_relaxation_time_1e10_W_per_m_K2_s": {"300 K": 7.7, "600 K": 11, "900 K": 11}, "doping_at_that_power_factor_per_cm3": {"300 K": 2e+20, "600 K": 3e+20, "900 K": 5e+20}, "seebeck_coefficient_at_that_power_factor_microvolt_per_K": {"300 K": -172, "600 K": -189, "900 K": -195}, "gap_of_these_bands_eV": 1.59}, "ground_state": {"method": "r²SCAN", "program": "dft", "energy_above_hull_meV_per_atom": 12, "magnetic_order": "none"}, "notes_on_the_results": {"notes": ["Those differ slightly, which adds to the error of any difference between the runs, and can by itself fail a check.", "The bands have a gap of 1.59 eV, against a gap of 2.09 eV without spin–orbit coupling. r²SCAN puts empty f bands too low and filled ones too high, so these results would be unreliable if the narrow f bands of U lay near a band edge, which this calculation doesn't tell.", "Within 0.3 eV of their bottom, the conduction bands have minima at Γ (one valley), at a point near k = (0.28, 0, 0.23) (2 valleys, 0.22 eV higher) and at the zone-boundary point k = (0.5, 0, 0) (one valley, 0.28 eV higher). Here k is in the reciprocal axes of the conventional cell. Valleys with a barrier of under 15 meV between them count as one. Where two bands cross, the interpolation can make the crossing look like a valley.", "The sums count the calculated bands' states within 1.2 eV of the band edges, with BoltzTraP2's limit on the Fermi function's argument (fd._FD_XMAX) set to 60. For the second set, our script finds the mean squared velocity at each energy in bins of 0.005 meV, on up to eight randomly shifted k-meshes.", "BoltzTraP2 interpolated the bands from 288 k-points that symmetry leaves distinct, and misses further points near the edges by about 1 meV. The crystal's lattice planes lie up to 8.0 Å apart, so each k-point near a band edge was put on a line of 16 across the zone, at right angles to those planes. As a check, the sums were repeated with lines of half as many, and with a Fourier series that is smoother from one line to the next, each time with other random shifts. That changes the given tables of Seebeck coefficients and conductivities by 5% or less, with a coefficient's size taken as at least 86 μV/K and at most 500. Any that it changes by over 5%, or doesn't give, is null, as is an axis's coefficient wherever its conductivity is. So is any mass or power factor that rests on one, or itself changes by over 10%, or whose best doping isn't settled.", "The undoped values hang on the gap, and the coefficient above all on the assumption that electrons and holes have the same relaxation time. At 900 K they hold only for a perfect crystal, since a real one's defects can outnumber so few carriers. At 300 and 600 K so few carriers cross the gap that they aren't given.", "The values without an axis are for grains of all orientations side by side. In so low a symmetry the axes are the conductivity's principal ones, which are found anew at each doping and temperature. It can conduct under 5% as well along the third as it does at best, so the coefficient there is of little use.", "The remaining notes are on the crystal's structure and ground state.", "The crystal lies 12 meV per atom above another structure of this formula, one built by analogy with a form of Ba₂U₂O₇, in space group Imma."]}, "run_times": {"this_property": ["r²SCAN+SOC single point with band energies, 2 runs (22 atoms, 24 k-points): 69 s (bands at 40 k-points) and 89 s (bands at 75 k-points) on 16 vCPUs (Intel Xeon).", "r²SCAN+SOC single point with band energies (22 atoms, 24 k-points, bands at 207 k-points): 31 min on 16 vCPUs (Intel Xeon).", "BoltzTraP2, band interpolation and Boltzmann transport, 3 runs (22 atoms, 17 bands): from 33 s (148 irreducible k-points) to 42 s (288 irreducible k-points) on 4 vCPUs (AMD EPYC), summing to 1.9 min.", "BoltzTraP2, band interpolation and search for valleys (22 atoms, 17 bands, 87 irreducible k-points): 2 s on 4 vCPUs (Intel Xeon).", "Together these used 9.1 vCPU-hours."]}}